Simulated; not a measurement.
{"formula": "MgCd3Te4", "space_group": "P-43m", "property": "barrier to an ion's migration", "of": {"ion": "Mg", "charge": 2, "mechanism": "vacancy", "path": "the easiest"}, "method": {"name": "r²SCAN+rVV10 in a supercell, on paths from nudged elastic bands in the learned potential PET-MAD", "program": "The DFT code, with UPET 0.3.1 and ASE 3.30 for the paths", "known_error": "For doubly charged ions in crystals without moments we have compared only four barriers with measurements, which plain r²SCAN missed by 0.1 to 0.3 eV, three of them too low."}, "notes": ["The barrier is the least energy, above the lowest form of one isolated vacancy, at which the hops that were found join into an endless path. The energy to make the vacancy, its binding to other defects, and zero-point motion are left out.", "The supercell has 64 atoms and repeats every 13.0 Å, with the crystal's lattice held. The vacancy is made by removing Mg²⁺, against a uniform background charge, so no polaron goes with it.", "The potential's own values and the size corrections come from structures that the learned potential PET-MAD relaxed and DFT didn't. The potential was trained on r²SCAN, and has no notion of charge.", "Each energy has its own size correction, for the strain between the defect and its periodic copies, which the potential finds in a cell of 256 atoms. By a sum over point charges, the charge's interaction with its copies makes the barrier too high by about 1.8 eV divided by the static permittivity, which wasn't calculated.", "The search follows a limited number of forms and hops, and can miss a lower path.", "Fixed settings of the search for hops, unless a run says otherwise: BFGS relaxes the defect's forms to 0.015 eV/Å or for 150 steps, whichever comes first. A band starts with 5 to 9 images between its ends, and has springs of 1 eV/Å² and the improved tangent. FIRE moves it to 0.3 eV/Å or for 25 steps, and then, with its top image climbing and looser limits for the others, to 0.04 eV/Å or for 80 steps. A band that passes a resting place is split there. A top image that hasn't settled is then moved on its own, by BFGS. A hop is given up if its ends relax to other places, if over 0.12 eV/Å is left on its top image, or if an atom jumps over 2.2 Å between images. In a larger cell BFGS relaxes each form and saddle to 0.01 eV/Å or for 110 steps, with a saddle kept from moving along its band. Any band still running 120 minutes into the search is stopped, and so is any relaxation at 180 minutes.", "Fixed settings of DFT's correction of a hop: it takes up to 10 quasi-Newton steps, which start from the potential's force constants and move no atom over 0.2 Å. They end once the next is predicted to change the energy by under 0.02 eV, or 0.06 after the last that is allowed, and that change is added. A saddle whose first forces reach 0.15 eV/Å (rms) is also tested by a step off it, if any step is left.", "The values leave out spin–orbit coupling.", "The remaining notes are on the crystal's structure and ground state.", "The gap in r²SCAN+rVV10 is typically 20 to 30% too narrow, by our tests.", "With spin–orbit coupling a gap in r²SCAN+rVV10 is usually too narrow, so it needn't be nearer the real one than the gap without."], "caution": "Some of these results are doubtful; see the notes after them.", "structure": {"cell": {"a": 6.496}, "sites": [["Mg", "1a", 0, 0, 0], ["Cd", "3c", 0, 0.5, 0.5], ["Te", "4e", 0.2472, 0.2472, 0.2472]], "relaxed_in": "r²SCAN+rVV10", "starting_structure": "an ordered model of a disordered alloy, made by putting other elements into a structure from the Materials Project or the Crystallography Open Database and relaxing it with the learned potential PET-OMat"}, "values": {"barrier_by_its_own_sites_alone_eV": 1.3, "path_crosses_the_crystal": "in all three directions", "hops_calculated_in_DFT": [{"between": "two Mg sites", "length_Å": 6.5, "direction": "along ⟨100⟩", "saddle_above_the_lowest_form_eV": 1.3}], "neighbours_of_the_moving_ion": {"at_the_limiting_saddle": "3 Te at 2.68 to 2.95 Å and 4 Cd at 3.32 to 3.79 Å", "nearest_other_atom_there": "Te at 3.60 Å", "nearest_Te_there_had_they_not_moved": "2.41 to 3.18 Å", "nearest_Te_when_it_is_on_its_lattice_site": "4 at 2.78 Å"}, "size_correction_in_the_barrier_eV": -0.2, "by_the_learned_potential_alone": {"barrier_by_its_own_sites_alone_eV": 1.43, "energies_along_the_limiting_hop_without_size_correction_eV": [0.0, 0.2, 1.11, 1.63, 1.54, 1.54, 1.63, 1.31, 0.54, 0.1, 0.0], "limiting_hop_bows_by_Å": 0.5}}, "ground_state": {"method": "r²SCAN+rVV10", "program": "dft", "energy_above_hull_meV_per_atom": 2, "magnetic_order": "none"}, "notes_on_the_results": {"notes": ["Only hops between Mg's own sites were tried, and the limiting one is 6.50 Å long, while Cd has like sites 4.59 Å from them. A path by way of those is probably lower, so this needn't be Mg's real barrier. In three zinc-blende alloys, an ion's barrier by such long hops was 1.7 to 2.3 times that by short ones, at a composition where it had most of the sites.", "For the vacancy, DFT's energy is that of a structure which the potential relaxed and DFT didn't, since DFT's forces on it were already small.", "In the potential, and before any correction for the cell's size, the limiting hop has a resting place on the way, 0.09 eV below the saddle.", "On the potential's vacancy and saddle, r²SCAN+rVV10 found forces of 0.05 eV/Å (rms). Relaxing the saddle in r²SCAN+rVV10 moved atoms by up to 0.13 Å. That took 1 step for the saddle.", "In the supercell the potential has 1.63 eV for the saddle that limits its own easiest path, and on the same structures, with no atom moved, a second potential, PET-OMat, has 1.41 eV."]}, "run_times": {"this_property": ["The learned potential PET-MAD, relaxations and nudged elastic bands for a vacancy's hops (63 atoms, at least 2 paths, minima and saddles relaxed again with 255 atoms): 3.7 min on 16 vCPUs (AMD EPYC).", "The learned potential PET-MAD, finite-difference Hessian to precondition DFT's steps, 2 runs (63 atoms): 40 to 42 s each on 4 vCPUs (AMD EPYC).", "r²SCAN+rVV10 single point, 3 runs (63 atoms, 1 k-point, charged cell): 19 to 23 s each on 16 vCPUs (AMD EPYC), summing to 61 s.", "Together these used 81 vCPU-minutes."]}}